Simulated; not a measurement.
{"formula": "Mn2Au4Zn3", "space_group": "C2/m", "property": "plasma frequency and Fermi velocity", "method": {"name": "r²SCAN", "program": "The DFT code and BoltzTraP2 26.3.1", "known_error": "In our tests on 28 metals, its plasma frequencies missed the measured ones by 13% in the median and were mostly too high, most of all in the magnets Fe and FeSn, at 1.7 and 2.6 times the measured."}, "notes": ["BoltzTraP2 interpolated the bands from 8425 irreducible k-points. The sums over the Fermi surface are at 300 K, without spin–orbit coupling. The plasma frequency is Drude's, unscreened. All electrons are taken to have one mean free path λ, which isn't calculated. Correlations that make electrons heavier are left out.", "These are the figures of the magnetic order that is given, and can change much with that order.", "The remaining notes are on the crystal's structure and ground state.", "r²SCAN can give a metal moments that are too large, or that the real one lacks, and can choose the wrong order."], "caution": "Some of these results are doubtful; see the notes after them.", "structure": {"cell": {"a": 8.537, "b": 4.094, "c": 8.427, "beta": 103.94}, "sites": [["Mn", "4i", 0.3158, 0, 0.7778], ["Au", "4i", 0.0289, 0, 0.3389], ["Au", "4i", 0.3476, 0, 0.1114], ["Zn", "2a", 0, 0, 0], ["Zn", "4i", 0.3441, 0, 0.44]], "relaxed_in": "r²SCAN", "starting_structure": "a calculated one from the Alexandria database"}, "values": {"plasma_frequency_eV": 4.96, "rms_fermi_velocity_1e5_m_per_s": 6.17, "resistivity_times_mean_free_path_1e-16_ohm_m2": 13.8, "lowest_plasma_frequency_eV": 4.41, "highest_plasma_frequency_eV": 5.21, "resistivity_times_mean_free_path_along_best_axis_1e-16_ohm_m2": 12.5, "resistivity_times_mean_free_path_along_worst_axis_1e-16_ohm_m2": 17.1}, "ground_state": {"method": "r²SCAN", "program": "dft", "energy_above_hull_meV_per_atom": 36, "magnetic_order": "antiferromagnetic", "kind_of_order_is_decided_in_this_method": false}, "notes_on_the_results": {"notes": ["The plasma frequency is 5.21 eV at 7° from the normal to the bc plane, 5.20 along b and 4.41 at 7° from c, with a root mean square of 4.96. On their own k-mesh, these sums have 0.39 states per eV and atom at the Fermi level.", "The resistivity times λ is 12.5 × 10⁻¹⁶ Ω m² at 6° from the normal to the bc plane, 12.6 along b and 17.1 at 6° from c, with a harmonic mean of 13.8.", "These figures aren't quite converged: between the two densest k-meshes that were used, the lowest, the middle and the highest plasma frequency differ by 0.25, 0.11 and 0.12 eV, and their root mean square by 3%.", "The remaining notes are on the crystal's structure and ground state.", "The crystal's relaxation began in space group P-1 with 9 atoms in the primitive cell, and ended within 0.03 Å of the higher symmetry of space group C2/m.", "The magnetic order is undecided, since the lowest states are too close to rank with confidence."]}, "run_times": {"this_property": ["r²SCAN single point with band energies, 45 runs (18 atoms, 396 k-points, spin-polarised): from 82 s (bands at 155 k-points) to 3.5 min (bands at 320 k-points) on 16 vCPUs, summing to 87 min.", "BoltzTraP2, band interpolation and Boltzmann transport, 4 runs (18 atoms, 22 bands): from 9 s (155 irreducible k-points) to 50 s (3,025 irreducible k-points) on 4 vCPUs (AMD EPYC), summing to 83 s.", "BoltzTraP2, band interpolation and Boltzmann transport (18 atoms, 22 bands, 8,425 irreducible k-points): 3.3 min on 32 vCPUs (Intel Xeon).", "Together these used 25 vCPU-hours."]}}